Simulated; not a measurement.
{"formula": "ZnGa2O4", "space_group": "Fd-3m", "property": "the phonon spectrum, its stability, and the vibrational entropy and zero-point energy", "method": {"name": "harmonic phonons, starting from the crystal as relaxed in r²SCAN", "program": "dft", "settings": {"functional": "r2SCAN"}, "run_in": "r²SCAN", "as_run": ["Harmonic phonons with r²SCAN, by frozen waves at 3 distinct wavevectors, interpolated by phonopy from a superlattice that is at least 11 Å across. The LO–TO splitting is from Born charges and ε∞ found by perturbation theory with r²SCAN."], "by_quantity": ["standard entropy: r²SCAN, harmonic, at 298 K", "heat capacity: r²SCAN, harmonic, at constant volume, at 298 K", "highest phonon at Γ without LO–TO splitting: r²SCAN, harmonic"], "in_general": "Force constants come from frozen waves, after relaxing the crystal again if the functional is another, and the LO–TO splitting from Born charges. Anharmonicity is left out, so a structure that heat keeps stable can have imaginary modes. Soft modes depend strongly on the cell, and therefore on the functional. Nine in ten simple crystals' entropies lie within 6% of measured ones (76 tests; CRC Handbook; Robie and Hemingway, 1995). The DFT code gives the forces and Born charges. Our own scripts find the force constants and frequencies at the calculated wavevectors. phonopy interpolates between them, and the scripts sum over its modes."}, "notes": ["Harmonic phonons with r²SCAN, by frozen waves at 3 distinct wavevectors, interpolated by phonopy from a superlattice that is at least 11 Å across. The LO–TO splitting is from Born charges and ε∞ found by perturbation theory with r²SCAN.", "Dispersion: every mode's frequency in cm⁻¹ along three lines from Γ, in the reciprocal axes of the conventional cell, up to the wave that doubles the primitive cell. A point with * is interpolated. At ζ = 0 the modes have the field of a long wave along that line."], "structure": {"origin_choice": 2, "cell": {"a": 8.328}, "sites": [["Zn", "8a", 0.125, 0.125, 0.125], ["Ga", "16d", 0.5, 0.5, 0.5], ["O", "32e", 0.2616, 0.2616, 0.2616]], "relaxed_in": "r²SCAN", "starting_structure": "a calculated one from the Materials Project"}, "values": {"has_no_imaginary_phonon_by_r²SCAN": true, "lowest_optical_phonon_at_Γ_(negative_if_imaginary)_by_r²SCAN_in_cm⁻¹": 133, "highest_phonon_at_Γ_without_the_LO_shift_by_r²SCAN_in_cm⁻¹": 709, "lowest_phonon_among_the_waves_that_double_the_cell_(negative_if_imaginary)_by_r²SCAN_in_cm⁻¹": 92, "most_imaginary_phonon_(negative_or_0_if_there_is_none)_by_r²SCAN_in_cm⁻¹": 0, "top_of_the_phonon_spectrum_by_r²SCAN_in_cm⁻¹": 709, "mean_phonon_frequency_by_r²SCAN_in_cm⁻¹": 372, "ratio_of_the_lowest_phonon_gap's_upper_edge_to_its_lower_(1_if_there_is_no_gap)_by_r²SCAN": 1.02, "zero-point_energy_by_r²SCAN_in_meV_per_atom": 69.2, "vibrational_entropy_at_298_K_by_r²SCAN_in_J/(K·mol_of_atoms)": 17.3, "harmonic_heat_capacity_at_298_K_by_r²SCAN_in_J/(K·mol_of_atoms)": 18.8}, "notes_on_the_results": {"notes": ["Stability: no mode is imaginary at the wavevectors that were calculated, and the interpolation finds none between them, though it can miss a weak instability to a uniform strain.", "At Γ the optical modes are at 133 (×3), 174 (×3), 183 (×3), 218 (×2), 329 (×3), 330 (×3), 366 (×2), 394 (×3), 404, 420 (×3), 463 (×3), 551 (×2), 558 (×3), 605 (×3), 695 and 709 cm⁻¹. That is without the field of a longitudinal wave, which raises no mode above the highest. No mode elsewhere is higher.", "On the zone's boundary, where a wave doubles the cell, the lowest mode at each point is 92 cm⁻¹ at L and 121 cm⁻¹ at X. The softest has 61% of its kinetic energy on Ga, 20% on Zn and 19% on O, and moves the atoms mostly across the wavevector. Ga moves furthest.", "Branches, with each element's share of their kinetic energy: 40 from 0 to 669 cm⁻¹ (55% O, 30% Ga, 15% Zn); 2 from 685 to 709 cm⁻¹ (98% O). The gap between them is 16 cm⁻¹ wide, and the frequency of its upper edge is 1.02 times that of its lower edge.", "The mean frequency is 372 cm⁻¹. By element it is 193 for Zn, 241 for Ga and 482 for O. At 298 K the root-mean-square displacement along one axis is 0.069 Å for Zn, 0.062 Å for Ga and 0.067 Å for O.", "The zero-point energy is 69.2 meV per atom, and the vibrational free energy, with it, is 46 meV per atom at 298 K, −33 at 600 K and −194 at 1000 K. At 298 K the entropy is 17.3 and the heat capacity at constant volume 18.8 J/(K·mol of atoms), which is 75% of 3R. These leave out anharmonicity and thermal expansion.", "Along (ζ, 0, 0), ζ = 0: 0 (×3), 133 (×3), 174 (×2), 176, 183 (×3), 218 (×2), 329 (×3), 330 (×2), 340, 366 (×2), 394 (×2), 404, 420 (×3), 463 (×3), 522, 551 (×2), 558 (×2), 605 (×3), 669, 695, 709; ζ = 1/2*: 80 (×2), 129, 133 (×2), 150, 161, 179 (×2), 185, 195 (×2), 209, 240, 311 (×2), 322, 333, 353 (×2), 353, 376, 400 (×2), 411, 415 (×2), 450, 488 (×2), 490, 536, 539, 547, 554 (×2), 596 (×2), 616, 656, 690, 704; ζ = 1: 121 (×2), 125 (×2), 172 (×2), 173 (×2), 183 (×2), 223 (×2), 244 (×2), 266 (×2), 325 (×2), 342 (×2), 383 (×2), 399 (×2), 408 (×2), 478 (×2), 501 (×2), 537 (×2), 549 (×2), 555 (×2), 570 (×2), 637 (×2), 689 (×2).", "Along (ζ, ζ, 0), ζ = 0: as above; ζ = 1/2*: 82, 114, 132, 139, 141, 159, 166, 169, 180, 190, 202, 213, 226, 251, 291, 296, 308, 342, 352, 360, 364, 375, 389, 400, 406, 410, 451, 459, 482, 486, 512, 523, 543, 551, 553, 564, 588, 589, 623, 658, 686, 699; ζ = 1: 121 (×2), 125 (×2), 172 (×2), 173 (×2), 183 (×2), 223 (×2), 244 (×2), 266 (×2), 325 (×2), 342 (×2), 383 (×2), 399 (×2), 408 (×2), 478 (×2), 501 (×2), 537 (×2), 549 (×2), 555 (×2), 570 (×2), 637 (×2), 689 (×2).", "Along (ζ, ζ, ζ), ζ = 0: as above; ζ = 1/4*: 57 (×2), 126, 132, 137 (×2), 172 (×2), 179, 182 (×2), 194, 230 (×2), 318 (×2), 321, 337 (×2), 344, 380 (×2), 386, 396 (×2), 411, 433 (×2), 475 (×2), 482, 538, 541 (×2), 558 (×2), 598 (×2), 615, 666, 692, 706; ζ = 1/2: 92 (×2), 125 (×2), 130, 164, 168 (×2), 196, 201 (×2), 237 (×3), 273, 301 (×2), 338 (×2), 366, 369, 386 (×2), 395, 411 (×2), 445 (×2), 500, 500 (×2), 516 (×2), 556, 567 (×2), 585 (×2), 631, 654, 692, 699."]}, "run_times": {"this_calculation": ["r²SCAN single point, 5 runs (14 atoms, 128 k-points): 5 to 31 s each on 4 vCPUs (Intel Xeon), summing to 1.8 min.", "r²SCAN single point, 10 runs (28 atoms, 64 k-points): 13 to 51 s each on 16 vCPUs, summing to 5.1 min.", "r²SCAN DFPT permittivity and Born charges with their ground state (14 atoms, 4×4×4 k-mesh, 6×6×6 k-mesh for the field's response in a reduced basis): 2.1 min on 4 vCPUs (Intel Xeon).", "phonopy, phonon spectrum and thermal properties from given force constants (14 atoms): 6 s on 4 vCPUs (Intel Xeon).", "phonopy, phonon dispersion from given force constants (14 atoms): 2 s on 4 vCPUs (Intel Xeon).", "Together these used 97 vCPU-minutes."]}}